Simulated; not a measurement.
{"material": "amorphous Si₆₈Ca₂₀B₁₂ oxynitride with 8% N", "nominal_atomic_percent": {"B": 4.49, "Ca": 7.48, "N": 5.01, "O": 57.58, "Si": 25.44}, "how_its_cells_were_made": "The learned potential PET-MAD-S 1.6 cooled 6 melts of about 101 atoms (starting temperature 4100 to 4500 K) at 110 to 120 K/ps, with its pressure corrected to DFT's, to 45% of their starting temperature, and then to 300 K in a few ps. VASP, in r²SCAN+rVV10 without spin, then relaxed each glass's atoms and volume at 0 K. Springs kept the hot anions from pairing. So fast a quench leaves more disorder than a real glass has, and the composition may really crystallise or unmix.", "caution": "Some of these results are doubtful; see the notes after them.", "cells": 6, "density": {"method": "The volume that VASP's r²SCAN+rVV10 gave after the learned potential's quench.", "known_error": "It was 4% from the measured density (root mean square) in 45 oxide glasses and dense films.", "g_per_cm3": 2.48}, "thermal_conductivity": {"method": "Calculated by the harmonic theory of Allen and Feldman, in r²SCAN+rVV10 without spin, by our plane-wave PAW DFT code. That relaxed each cell's atoms again at its volume, to 0.003 eV/Å, and found its force constants by perturbation theory, at 500 eV and Γ. They were interpolated to 4×4×4 wavevectors, with the long-ranged forces of the Born charges. A mode's diffusivity sums its couplings to the others by the heat flux, and we gave that sum's delta function a Gaussian's standard deviation of 1.4 to 1.5 meV, which is four spacings of the lower half of the modes. The modes have Bose–Einstein statistics, and the structure is frozen at every temperature. Anharmonicity, the long free paths of sound waves, any electrons' heat and a film's interfaces are left out.", "known_error": "It usually reads low, and it failed its check on films. For about 55 bulk oxide glasses at room temperature, it gave a median 0.8 of the measured value, and 0.65 to 1.1 for eight in ten. About a quarter of those were measured as diffusivities, which we multiplied by our own heat capacities. For 19 oxide and nitride films the median was 0.8 too, but that range was 0.5 to 1.6, and it predicted the changes between one laboratory's films no better than assuming none. In–Zn and In–Ga–Zn oxides read 0.45 to 0.75, and no oxide of Hf or Zr could be checked. Other temperatures are nearly unchecked, and the cold values can be much lower still, as Si₃N₄'s was at 100 K.", "numerical_tests": "In tests on three to fourteen oxide cells each, other k-points, a higher cutoff or HSE06 moved the value at 300 K by under 2%. Twice the atoms moved Al₂O₃'s by 2%, and SiO₂'s by −1 ± 8%. VASP's force constants, with our own sum, agreed within 3% in two cells.", "cautions": ["Some of these results are doubtful; see the notes after them."], "at_300_k_w_per_m_k": 0.805, "its_standard_error_over_the_cells": 0.02, "by_cell_at_300_k_w_per_m_k": {"1": 0.793, "2": 0.75, "3": 0.783, "4": 0.858, "5": 0.812, "6": 0.834}, "thermal_diffusivity_at_300_k_mm2_per_s": 0.439, "by_temperature_w_per_m_k": {"100 K": 0.414, "150 K": 0.567, "200 K": 0.672, "250 K": 0.748, "300 K": 0.805, "400 K": 0.883, "500 K": 0.932, "600 K": 0.965}, "notes_on_the_results": {"cautions": ["In cells 4 and 6, some interpolated modes away from Γ are imaginary, and are left out."]}}, "minimum_thermal_conductivity": {"method": "Cahill and Pohl's formula, for comparison, with the speeds of sound from Voigt's averages of VASP's r²SCAN+rVV10 elastic constants. For those a learned potential proposed how the ions follow a strain.", "known_error": "For about 75 oxides and nitrides, the value at 300 K was a median 1.0 times the measured one, and 0.7 to 1.6 for eight in ten. Such cells' Young's moduli average about a fifth under the measured ones, so the speeds are probably a tenth low.", "longitudinal_and_transverse_speeds_km_per_s": [5.69, 3.33], "at_300_k_w_per_m_k": 1.0, "at_high_temperature_w_per_m_k": 1.2}, "thermodynamics": {"method": "Our harmonic sums over the same r²SCAN+rVV10 modes of our DFT code, at constant volume.", "known_error": "They weren't checked against measurements. They leave out anharmonicity, expansion, the glass transition and the configurational entropy.", "heat_capacity_j_per_g_k": {"100 K": 0.276, "150 K": 0.427, "200 K": 0.551, "250 K": 0.655, "300 K": 0.741, "400 K": 0.872, "500 K": 0.961, "600 K": 1.02}, "vibrational_entropy_at_300_k_j_per_k_and_mole_of_atoms": 14.9, "zero_point_energy_mev_per_atom": 101.0}, "vibrations": {"method": "Our sums over the same harmonic r²SCAN+rVV10 modes and Allen–Feldman diffusivities of our DFT code, with the cells pooled. A participation ratio is 1 where all atoms share a mode's energy equally.", "known_error": "They weren't checked against measurements. In four cells of various glasses, VASP's wavenumbers agreed within about 5 cm⁻¹ (root mean square). So small a cell describes the lowest band poorly, and overstates a localised mode's participation ratio.", "columns": ["per cent of the modes", "their mean diffusivity in mm²/s", "per cent of the conductivity at 300 K", "their mean participation ratio at Γ", "per cent of the infrared intensity at Γ, by the Born charges of every cell"], "by_wavenumber_per_cm": {"0 to 100": [6.1, 0.86, 19.5, 0.41, 0.3], "100 to 200": [13.2, 0.599, 28.4, 0.37, 1.6], "200 to 300": [13.0, 0.463, 20.0, 0.41, 2.9], "300 to 400": [12.2, 0.372, 13.4, 0.45, 4.5], "400 to 500": [11.5, 0.315, 9.3, 0.43, 8.5], "500 to 600": [5.9, 0.215, 2.8, 0.34, 3.7], "600 to 700": [5.8, 0.205, 2.1, 0.26, 3.2], "700 to 800": [6.1, 0.205, 1.8, 0.27, 4.3], "800 to 900": [4.5, 0.109, 0.6, 0.17, 7.2], "900 to 1000": [5.5, 0.113, 0.5, 0.13, 18.4], "1000 to 1100": [7.6, 0.202, 1.0, 0.19, 21.3], "1100 to 1200": [5.0, 0.245, 0.6, 0.15, 11.7], "1200 to 1300": [1.7, 0.117, 0.1, 0.06, 3.6], "1300 to 1400": [1.1, 0.126, 0.0, 0.04, 5.3], "1400 to 1500": [0.8, 0.066, 0.0, 0.03, 2.8], "1900 to 2000": [0.1, 0.014, 0.0, 0.02, 0.4]}}, "dielectric_response": {"method": "Perturbation theory in r²SCAN+rVV10 by our DFT code, on a shifted 2×2×2 mesh, with the ions' part from the harmonic modes at Γ. One soft mode can dominate that part in a cell, so these are medians over every cell.", "known_error": "These weren't themselves checked against measurements. In 356 oxide cells both constants were a median 2% above those of a method in VASP, whose static constant erred by about 25% against measured oxides. That one was 1.6 to 1.8 times too high for five of nine films with much La or Zr, and only 0.4 to 0.6 of the four highest measured constants, those of Nb₂O₅, SrTa₂O₆, LaLuO₃ and a bismuth borate.", "electronic_dielectric_constant": 2.47, "static_dielectric_constant": 5.74, "mean_born_charges_e": {"B": 2.19, "Ca": 2.34, "N": -1.98, "O": -1.7, "Si": 3.17}}, "notes_on_the_results": {"caution": ["In these cells, as last relaxed in r²SCAN+rVV10 by our DFT code, boron has only two neighbours within 2 Å at 1 of 28 sites. The learned potential's fast quench often leaves such atoms, which a real glass needn't have. In r²SCAN+rVV10, cells with them typically have a harmonic mode at 1,800 to 2,100 cm⁻¹, which cells without them lack."]}, "run_times": ["r²SCAN+rVV10 relaxation, perturbation theory with a field and Allen–Feldman sums in our DFT code, 6 runs (99 to 104 atoms): 399 to 506 s each on 16 vCPUs (AMD EPYC)."]}